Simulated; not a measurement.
{"formula": "Sc6Pb5", "space_group": "Ibam", "property": "electric field gradients and quadrupole couplings", "method": {"name": "r²SCAN", "program": "dft", "known_error": "In our tests on 74 crystals, 83 quadrupole couplings of various elements lay typically 10% from the measured ones, and within 25% four times in five, though small ones can be far off."}, "notes": ["The gradients are for atoms at rest. Vzz is the tensor's principal value of largest size. A coupling is the size of eQVzz/h, for the isotope's tabulated quadrupole moment Q (Stone, IAEA, INDC(NDS)-0833, 2021). A site's number counts its element's sites in the structure's order.", "Spin–orbit coupling is left out, which can move the gradients at and beside Pb. In our tests it moved some heavy elements' by next to nothing, and Bi's in Bi₂Se₃ by over half.", "We haven't compared a gradient at Pb1, Pb2 and Pb3 with measurement, so the known error doesn't cover it."], "caution": "Some of these results are doubtful; see the notes after them.", "structure": {"cell": {"a": 8.955, "b": 19.373, "c": 6.228}, "sites": [["Sc", "8g", 0, 0.3045, 0.25], ["Sc", "8j", 0.1113, 0.1429, 0], ["Sc", "8j", 0.2324, 0.4404, 0], ["Pb", "4a", 0, 0, 0.25], ["Pb", "8j", 0.102, 0.5761, 0], ["Pb", "8j", 0.1964, 0.7939, 0]], "relaxed_in": "r²SCAN", "starting_structure": "a measured one from the Crystallography Open Database"}, "values": {"sites": {"Sc1": {"Vzz_1e21_V_per_m2": 2.12, "asymmetry": 0.26, "Vzz_axis": "towards a neighbouring Pb", "isotope": "45Sc", "quadrupole_coupling_size_MHz": 11.3, "highest_NQR_line_MHz": 2.4}, "Sc2": {"Vzz_1e21_V_per_m2": -2.55, "asymmetry": 0.54, "Vzz_axis": "towards a neighbouring Pb", "isotope": "45Sc", "quadrupole_coupling_size_MHz": 13.6, "highest_NQR_line_MHz": 2.82}, "Sc3": {"Vzz_1e21_V_per_m2": 1.99, "asymmetry": 0.46, "Vzz_axis": "along c", "isotope": "45Sc", "quadrupole_coupling_size_MHz": 10.6, "highest_NQR_line_MHz": 2.22}, "Pb1": {"Vzz_1e21_V_per_m2": 44.8, "asymmetry": 0.62}, "Pb2": {"Vzz_1e21_V_per_m2": -33.0, "asymmetry": 0.6}, "Pb3": {"Vzz_1e21_V_per_m2": -24.9, "asymmetry": 0.91}}}, "ground_state": {"method": "r²SCAN", "program": "dft", "energy_above_hull_meV_per_atom": 0, "magnetic_order": "none"}, "notes_on_the_results": {"notes": ["At Pb1, Pb2 and Pb3, a coarser mesh of k-points may change the gradient by up to a quarter, or by 0.04 × 10²¹ V/m² where it is small.", "Where the asymmetry is near 1, Vzz's sign and axis say little."]}, "run_times": {"this_property": ["r²SCAN single point with electric field gradients, 2 runs (22 atoms): 20 s (200 k-points) and 28 s (360 k-points) on 16 vCPUs (AMD EPYC)."]}}